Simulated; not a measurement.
{"formula": "CoAs3", "space_group": "Im-3", "property": "the elastic constants, and the bulk, shear and Young's moduli", "method": {"name": "small strains, starting from the crystal as relaxed in MS2", "program": "VASP 6.6.1", "run_in": "MS2", "as_run": ["VASP strained the relaxed crystal, in MS2."], "in_general": "The cell is strained slightly along each independent direction, its atoms are relaxed, and the elastic constants are read from the stresses, in the ground state's own method and magnetic order. The moduli are Hill's means for a dense polycrystal at 0 K. They say how a perfect crystal gives at first, and nothing of when it yields or breaks. Our DFT code, VASP or ABINIT gives the forces and stresses, and our own scripts fit the constants to them. Outside our DFT code they also relax the atoms, and they correct VASP's stress for its cutoff."}, "notes": ["VASP strained the relaxed crystal, in MS2."], "structure": {"cell": {"a": 8.149}, "sites": [["Co", "8c", 0.25, 0.25, 0.25], ["As", "24g", 0, 0.1501, 0.3428]], "relaxed_in": "MS2", "starting_structure": "a measured one from the Crystallography Open Database"}, "values": {"bulk_modulus_in_GPa": 122, "shear_modulus_in_GPa": 99, "Young's_modulus_in_GPa": 233}, "notes_on_the_results": {"notes": ["Elastic constants in GPa (atoms relaxed under strains of about 1%): C₁₁ = 271, C₁₂ = 48.0, C₄₄ = 90.8.", "A polycrystal, by Hill's mean: bulk modulus 122 GPa, shear modulus 98.6 GPa, Young's modulus 233 GPa, Poisson's ratio 0.18."]}, "run_times": {"this_calculation": ["The learned potential PET-OMat, finite-difference Hessian to precondition DFT's relaxation, 2 runs (16 atoms): 9 s each on 4 vCPUs (AMD EPYC).", "VASP, MS2 relaxation in a fixed cell for the elastic constants, 2 runs (16 atoms, 8×8×8 k-mesh): 44 min (3 steps) and 51 min (4 steps) on 32 vCPUs (Intel Xeon).", "Together these used 51 vCPU-hours."]}}